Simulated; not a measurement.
{"formula": "YNbSi", "space_group": "P4/nmm", "property": "electric field gradients and quadrupole couplings", "method": {"name": "r²SCAN", "program": "dft", "known_error": "In our tests on 74 crystals, none a known magnet or with a U, 83 quadrupole couplings lay typically 10% from the measured ones, but small ones can be far off, and in four salts with nearly degenerate d orbitals Fe's Mössbauer splittings were mostly 1.6 to 3 times too large."}, "notes": ["The gradients are for atoms at rest. Vzz is the tensor's principal value of largest size. A coupling is the size of eQVzz/h, for the isotope's tabulated quadrupole moment Q (Stone, IAEA, INDC(NDS)-0833, 2021).", "The gradients are those of the magnetic state, whose order, uneven filling of the orbitals or slight distortion can give a site a gradient or an asymmetry that the structure's symmetry forbids. Where it makes a site's atoms differ, the largest is given. An NQR line leaves out the hyperfine field of that order, which would split it.", "The remaining notes are on the crystal's structure and ground state.", "r²SCAN can give a metal moments that are too large, or that the real one lacks, and can choose the wrong order."], "caution": "Some of these results are doubtful; see the notes after them.", "structure": {"origin_choice": 2, "cell": {"a": 3.997, "c": 7.833}, "sites": [["Y", "2c", 0.25, 0.25, 0.3532], ["Nb", "2a", 0.75, 0.25, 0], ["Si", "2c", 0.25, 0.25, 0.7641]], "relaxed_in": "r²SCAN", "starting_structure": "a calculated one from the Open Quantum Materials Database"}, "values": {"sites": {"Y": {"Vzz_1e21_V_per_m2": -3.89, "asymmetry": 0.0}, "Nb": {"Vzz_1e21_V_per_m2": 0.37, "asymmetry": 0.0, "Vzz_axis": "along c", "isotope": "93Nb", "quadrupole_coupling_size_MHz": 2.84, "highest_NQR_line_MHz": 0.474}, "Si": {"Vzz_1e21_V_per_m2": -0.27, "asymmetry": 0.0}}}, "ground_state": {"method": "r²SCAN", "program": "dft", "energy_above_hull_meV_per_atom": 0, "magnetic_order": "ferromagnetic"}, "notes_on_the_results": {"notes": ["By Löwdin's projections, Nb's d orbitals hold 4.34 electrons, and dxy + dx²−y² − (dxz + dyz)/2 − dz² is +0.11, with z along the axis of Vzz. These counts move charge from anions to cations, so they compare only between sites with like neighbours, and to about 0.03 electron. A positive imbalance makes Vzz more positive, but uneven p orbitals, which aren't counted, often outweigh it.", "At Y and Si, a coarser mesh of k-points may change the gradient by up to a quarter, or by 0.04 × 10²¹ V/m² where it is small."]}, "run_times": {"this_property": ["r²SCAN single point with electric field gradients, 2 runs (6 atoms, spin-polarised): 18 s (1,452 k-points) and 28 s (3,150 k-points) on 16 vCPUs (AMD EPYC).", "r²SCAN single point (6 atoms, 784 k-points, spin-polarised): 48 s on 4 vCPUs (AMD EPYC).", "Together these used 15 vCPU-minutes."]}}